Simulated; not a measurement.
{"formula": "ScMo13P9", "space_group": "P-6m2", "property": "electric field gradients and quadrupole couplings", "method": {"name": "r²SCAN", "program": "dft", "known_error": "In our tests on 74 crystals, 83 quadrupole couplings of various elements lay typically 10% from the measured ones, and within 25% four times in five, though small ones can be far off."}, "notes": ["The gradients are for atoms at rest. Vzz is the tensor's principal value of largest size. A coupling is the size of eQVzz/h, for the isotope's tabulated quadrupole moment Q (Stone, IAEA, INDC(NDS)-0833, 2021). A site's number counts its element's sites in the structure's order."], "structure": {"cell": {"a": 10.816, "c": 3.284}, "sites": [["Sc", "1a", 0, 0, 0], ["Mo", "1c", "1/3", "2/3", 0], ["Mo", "3k", 0.5738, 0.4262, 0.5], ["Mo", "3k", 0.8604, 0.1396, 0.5], ["Mo", "6l", 0.0544, 0.3842, 0], ["P", "3j", 0.7687, 0.2313, 0], ["P", "3k", 0.1236, 0.8764, 0.5], ["P", "3k", 0.43, 0.57, 0.5]], "relaxed_in": "r²SCAN", "starting_structure": "a guess, made by putting other elements into another crystal's structure, and relaxing or resizing it with learned potentials"}, "values": {"sites": {"Sc": {"Vzz_1e21_V_per_m2": 0.62, "asymmetry": 0.0, "Vzz_axis": "along c", "isotope": "45Sc", "quadrupole_coupling_size_MHz": 3.32, "highest_NQR_line_MHz": 0.712}, "Mo1": {"Vzz_1e21_V_per_m2": 3.27, "asymmetry": 0.0, "isotope": "95Mo", "quadrupole_coupling_size_MHz": 1.74, "highest_NQR_line_MHz": 0.522}, "Mo2": {"Vzz_1e21_V_per_m2": -2.84, "asymmetry": 0.73, "isotope": "95Mo", "quadrupole_coupling_size_MHz": 1.51, "highest_NQR_line_MHz": 0.417}, "Mo3": {"Vzz_1e21_V_per_m2": 2.38, "asymmetry": 0.51, "isotope": "95Mo", "quadrupole_coupling_size_MHz": 1.27, "highest_NQR_line_MHz": 0.363}, "Mo4": {"Vzz_1e21_V_per_m2": -3.52, "asymmetry": 0.19, "isotope": "95Mo", "quadrupole_coupling_size_MHz": 1.88, "highest_NQR_line_MHz": 0.558}, "P1": {"Vzz_1e21_V_per_m2": 2.35, "asymmetry": 0.45}, "P2": {"Vzz_1e21_V_per_m2": -1.42, "asymmetry": 0.4}, "P3": {"Vzz_1e21_V_per_m2": 2.71, "asymmetry": 0.61}}}, "ground_state": {"method": "r²SCAN", "program": "dft", "energy_above_hull_meV_per_atom": 20, "magnetic_order": "none"}, "notes_on_the_results": {"notes": ["At Mo1, Mo2, Mo3, Mo4, P1, P2 and P3, a coarser mesh of k-points may change the gradient by up to a quarter, or by 0.04 × 10²¹ V/m² where it is small."]}, "run_times": {"this_property": ["r²SCAN single point with electric field gradients, 2 runs (23 atoms): 18 s (375 k-points) and 28 s (684 k-points) on 16 vCPUs (AMD EPYC)."]}}